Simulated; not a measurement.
{"formula": "Y6SbTe3Se2", "space_group": "C2/m", "property": "electric field gradients and quadrupole couplings", "method": {"name": "r²SCAN+rVV10", "program": "dft", "known_error": "In our tests on 74 crystals, 83 quadrupole couplings of various elements lay typically 10% from the measured ones, and within 25% four times in five, though small ones can be far off."}, "notes": ["Spin–orbit coupling is left out, which can move the gradients at and beside Sb and Te. In our tests it moved some heavy elements' by next to nothing, and Bi's in Bi₂Se₃ by over half."], "caution": "Some of these results are doubtful; see the notes after them.", "structure": {"cell": {"a": 7.333, "b": 12.699, "c": 7.449, "beta": 109.25}, "sites": [["Y", "4i", 0.2728, 0, 0.7788], ["Y", "8j", 0.2483, 0.1725, 0.2243], ["Sb", "2a", 0, 0, 0], ["Te", "2d", 0, 0.5, 0.5], ["Te", "4h", 0, 0.1627, 0.5], ["Se", "4g", 0, 0.3322, 0]], "relaxed_in": "r²SCAN+rVV10", "starting_structure": "a calculated one from the Alexandria database"}, "values": {"sites": null}, "ground_state": {"method": "r²SCAN+rVV10", "program": "dft", "energy_above_hull_meV_per_atom": 37, "magnetic_order": "none"}, "notes_on_the_results": {"notes": ["The gradients are for atoms at rest. Vzz is the tensor's principal value of largest size, in 10²¹ V/m², and η its asymmetry. C_Q is the size of eQVzz/h, for ¹²¹Sb, which has spin 5/2 and Q = −543 mb (Stone, IAEA, INDC(NDS)-0833, 2021). A site's number counts its element's sites in the structure's order. None is given as a value, since a gradient at Sb didn't settle.", "The gradient at Sb didn't settle, since its Vzz of about +0.28 changes by 0.17 on a coarser mesh of k-points.", "Vzz at other sites: Y1 −2.66, Y2 −2.62, Te1 −4.50, Te2 −2.84 (with η = 0.82, so of unsure sign), Se +0.27.", "At another element's site that isn't called unsure, a coarser mesh of k-points may change the gradient by up to a quarter, or by 0.04 × 10²¹ V/m² where it is small."]}, "run_times": {"this_property": ["r²SCAN+rVV10 single point with electric field gradients, 2 runs (12 atoms): 17 s (256 k-points) and 37 s (576 k-points) on 16 vCPUs (AMD EPYC)."]}}